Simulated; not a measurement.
{"formula": "AmBr3", "space_group": "Cmcm", "property": "magnetic ground state among collinear orders", "method": {"name": "r²SCAN+rVV10", "program": "dft", "known_error": "On compounds of Ce, Yb and the actinides in our tests, it told rightly whether a magnet has a net moment or is an antiferromagnet in 29 of 41, and gave moments to 30 of 43 that have no magnetic order."}, "notes": ["The moments are spins alone, and a site's is that within a sphere whose radius is about 0.4 of its atom's shortest bond.", "A label such as Br2 counts that element's sites, in the structure's order.", "The values with spin–orbit coupling rest on a further run, with no atom moved and the spins started along c. All the others leave it out.", "The polarisation is averaged over about 0.1 eV.", "Nearly all the compounds of Am from which the hull is built are copies of like elements' compounds, so a missing competing phase is likelier than usual.", "A partly filled 5f shell has several states in r²SCAN, and a calculation can end in one that is up to 0.1 eV per atom above the lowest, with another gap and another ranking of the magnetic orders. In our tests against measurement, r²SCAN bound trivalent americium too weakly, by about 0.8 eV for each Am atom, and tetravalent by 0.4. So it can make americium divalent where it really isn't.", "The moments on americium are the spins alone, without the orbital moment. In trivalent americium, the usual kind, the orbital moment cancels the spin, so americium may really have no moment.", "r²SCAN+rVV10 can give a metal moments that are too large, or that the real one lacks, and can choose the wrong order."], "caution": "Some of these results are doubtful; see the notes after them.", "values": {"magnetic_order": "ferromagnetic", "kind_of_order_is_decided_in_this_method": false, "net_moment_μB_per_formula_unit": 6.0, "magnetisation_T": 0.59, "site_moments_μB": {"Am": 5.89, "Br2": -0.05, "Br1": -0.07}, "spin_polarisation_at_fermi_level_percent": 100, "whole_band_gap_of_the_insulating_spin_eV": 3.29, "with_spin_orbit": {"sizes_of_spin_moments_μB": {"Am": 5.7}, "net_spin_moment_μB_per_formula_unit": 5.85}, "without_it_on_the_same_k_points": {"sizes_of_spin_moments_μB": {"Am": 5.89}, "net_spin_moment_μB_per_formula_unit": 6.0}, "list_of_orders": [{"order": "parallel spins", "energy_meV_per_magnetic_atom": 0}, {"order": "spins opposed in none of the Am–Am pairs at 4.04 Å, none at 5.01 Å and all at 6.69 Å", "energy_meV_per_magnetic_atom": 0.9}, {"order": "spins opposed in half of the Am–Am pairs at 4.04 Å, 1/4 at 5.01 Å and 1/4 at 6.69 Å", "energy_meV_per_magnetic_atom": 3.9}, {"order": "spins opposed in none of the Am–Am pairs at 4.04 Å, half at 5.01 Å and all at 6.69 Å", "energy_meV_per_magnetic_atom": 4.8}, {"order": "spins opposed in all of the Am–Am pairs at 4.04 Å, half at 5.01 Å and half at 6.69 Å", "energy_meV_per_magnetic_atom": 84}]}, "structure": {"cell": {"a": 4.038, "b": 12.757, "c": 9.159}, "sites": [["Am", "4c", 0, 0.2426, 0.25], ["Br", "4c", 0, 0.5811, 0.25], ["Br", "8f", 0, 0.1445, 0.5662]], "relaxed_in": "r²SCAN+rVV10", "starting_structure": "a guess, made by putting other elements into another crystal's structure, with its cell estimated from like compounds, by learned potentials and a fit to DFT's volumes"}, "ground_state": {"method": "r²SCAN+rVV10", "program": "dft", "energy_above_hull_meV_per_atom": 0}, "notes_on_the_results": {"notes": ["By their coarse meshes of k-points, the list's energies can be several meV off.", "The crystal's relaxation began in space group C2/m with 8 atoms in the primitive cell, and ended within 0.03 Å of the higher symmetry of space group Cmcm.", "The magnetic order is undecided, since the lowest states are too close to rank with confidence. One of them has opposed spins and no net moment, and the values are for another.", "This is the lowest state found from eight collinear starts. The list's distances and energies, per Am, are from rougher runs with fewer k-points, on the structure relaxed from parallel spins. With the two compared states relaxed and with the full k-points, the best other state lies 0.8 meV per Am higher. The list leaves out further states, from +4.8 up.", "It is a half-metal, with its gap in the minority spin. r²SCAN puts the filled 5f levels of americium too high and the empty ones too low, which can close a gap, and then makes its magnetic order and spin polarisation unreliable. Such salts are usually insulators, so the real crystal may well have a gap.", "Spin–orbit coupling takes the ground state's density of states at the Fermi level from 0.11 to 0.52 per eV per atom. So large a change may come from a sharp peak, and is then unreliable."]}}